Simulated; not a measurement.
{"series": "on β-Si₃N₄(0001) with 6.0 NH₂ and 6.0 NH per nm²: first SiHL₃ binds at N–H and loses L as HL; and in this step the radical NH₂ replaces the grafted group's L, which leaves as a radical", "what_changes": "the ligand L", "about": "These values are gathered from the members' own records, and the series may have further members that aren't given here. A pair of members is compared in the methods that have both. The methods disagree on it if two put it in opposite orders, each by more than any stated margin, and it's otherwise too close to tell if one is within that margin. Signs are counted likewise. A percentage is null where the mean size is within the margin. Agreement between methods doesn't show that they're right.", "quantities": [{"quantity": "the reaction energy, in eV", "methods_and_checks": ["Plane-wave PAW DFT on slabs in the DFT code, with no zero-point terms. A learned potential proposed the structures, r²SCAN+rVV10 converged them, and any other method is a single point on those. This sort of step hasn't been checked against measurements. Where 17 of our saddles' energies from the gas were set against experiments, mostly for small molecules on silicon and metals, r²SCAN+rVV10 was off by 0.38 eV on average (70% of their mean size), and too low in 16. On the same structures the error was 0.30 eV (55%) in rev-vdW-DF2, 0.28 eV (51%) in RPBE. RPBE has no dispersion term, so can put a state that dispersion binds, as it does a large adsorbed molecule, far too high. The methods' agreement is therefore also counted without it. A value “on a cluster” is a hybrid's on the slab, corrected to the named method on a cluster that is cut from it, and so isn't independent of that hybrid's."], "members": [{"member": "Cl", "note": "Its own record lists a doubt.", "r²SCAN+rVV10": 0.23, "CCSD(T) on a cluster": 0.04, "HSE06-D3(BJ)": 0.16, "rev-vdW-DF2": 0.11, "RPBE": 0.21, "ωB97M-V on a cluster": 0.09}, {"member": "NMe₂", "note": "Its own record lists a doubt.", "r²SCAN+rVV10": -0.6, "CCSD(T) on a cluster": -0.49, "HSE06-D3(BJ)": -0.57, "rev-vdW-DF2": -0.63, "RPBE": -1.02, "ωB97M-V on a cluster": -0.55}], "agreement": {"margin": 0.03, "all methods but CCSD(T) on a cluster and RPBE and ωB97M-V on a cluster": {"on_each_member's_sign": {"agree": 2, "disagree": 0}, "on_each_pair's_order": {"agree": 1, "disagree": 0}}, "all methods": {"on_each_member's_sign": {"agree": 2, "disagree": 0}, "on_each_pair's_order": {"agree": 1, "disagree": 0}}, "HSE06-D3(BJ) against r²SCAN+rVV10": {"on_each_member's_sign": {"agree": 2, "disagree": 0}, "on_each_pair's_order": {"agree": 1, "disagree": 0}, "mean_difference": -0.02, "mean_absolute_difference_as_percent_of_the_mean_size": 12.0, "mean_absolute_difference_in_changes_between_members_as_percent_of_their_mean_size": 12.0}, "rev-vdW-DF2 against r²SCAN+rVV10": {"on_each_member's_sign": {"agree": 2, "disagree": 0}, "on_each_pair's_order": {"agree": 1, "disagree": 0}, "mean_difference": -0.075, "mean_absolute_difference_as_percent_of_the_mean_size": 18.1, "mean_absolute_difference_in_changes_between_members_as_percent_of_their_mean_size": 10.8}, "CCSD(T) on a cluster against r²SCAN+rVV10": {"on_each_member's_sign": {"agree": 2, "disagree": 0}, "on_each_pair's_order": {"agree": 1, "disagree": 0}, "mean_difference": -0.04, "mean_absolute_difference_as_percent_of_the_mean_size": 36.1, "mean_absolute_difference_in_changes_between_members_as_percent_of_their_mean_size": 36.1}, "RPBE against r²SCAN+rVV10": {"on_each_member's_sign": {"agree": 2, "disagree": 0}, "on_each_pair's_order": {"agree": 1, "disagree": 0}, "mean_difference": -0.22, "mean_absolute_difference_as_percent_of_the_mean_size": 53.0, "mean_absolute_difference_in_changes_between_members_as_percent_of_their_mean_size": 48.2}, "ωB97M-V on a cluster against r²SCAN+rVV10": {"on_each_member's_sign": {"agree": 2, "disagree": 0}, "on_each_pair's_order": {"agree": 1, "disagree": 0}, "mean_difference": -0.045, "mean_absolute_difference_as_percent_of_the_mean_size": 22.9, "mean_absolute_difference_in_changes_between_members_as_percent_of_their_mean_size": 22.9}}}]}